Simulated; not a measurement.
{"formula": "CsSrSbCl6", "space_group": "P312", "property": "electric field gradients and quadrupole couplings", "method": {"name": "r²SCAN+rVV10", "program": "dft", "known_error": "In our tests on 74 crystals, 83 quadrupole couplings of various elements lay typically 10% from the measured ones, and within 25% four times in five, though small ones can be far off."}, "notes": ["The gradients are for atoms at rest. Vzz is the tensor's principal value of largest size. A coupling is the size of eQVzz/h, for the isotope's tabulated quadrupole moment Q (Stone, IAEA, INDC(NDS)-0833, 2021).", "Spin–orbit coupling is left out, which can move the gradients at and beside Sb. In our tests it moved some heavy elements' by next to nothing, and Bi's in Bi₂Se₃ by over half.", "The remaining notes are on the crystal's structure and ground state.", "The gap of a halide in r²SCAN+rVV10 is typically 25 to 35% too narrow, by our tests.", "With spin–orbit coupling a gap in r²SCAN+rVV10 is usually too narrow, so it needn't be nearer the real one than the gap without."], "structure": {"cell": {"a": 7.307, "c": 7.203}, "sites": [["Cs", "1a", 0, 0, 0], ["Sr", "1d", "1/3", "2/3", 0.5], ["Sb", "1f", "2/3", "1/3", 0.5], ["Cl", "6l", 0.3877, 0.0224, 0.716]], "relaxed_in": "r²SCAN+rVV10", "starting_structure": "a calculated one from the Alexandria database"}, "values": {"sites": {"Cs": {"Vzz_1e21_V_per_m2": -1.24, "asymmetry": 0.0, "isotope": "133Cs", "quadrupole_coupling_size_MHz": 0.103, "highest_NQR_line_MHz": 0.022}, "Sr": {"Vzz_1e21_V_per_m2": 2.07, "asymmetry": 0.0, "isotope": "87Sr", "quadrupole_coupling_size_MHz": 15.3, "highest_NQR_line_MHz": 2.55}, "Sb": {"Vzz_1e21_V_per_m2": -0.166, "asymmetry": 0.0, "isotope": "121Sb", "quadrupole_coupling_size_MHz": 2.18, "highest_NQR_line_MHz": 0.653}, "Cl": {"Vzz_1e21_V_per_m2": 9.78, "asymmetry": 0.24, "Vzz_axis": "towards a neighbouring Sb", "isotope": "35Cl", "quadrupole_coupling_size_MHz": 19.3, "highest_NQR_line_MHz": 9.75}}}, "ground_state": {"method": "r²SCAN+rVV10", "program": "dft", "energy_above_hull_meV_per_atom": 89, "magnetic_order": "none"}, "notes_on_the_results": {"notes": ["By Löwdin's projections, Cl's p orbital along the axis of Vzz holds 1.69 electrons, and the two across it 1.88 each on average. These counts move charge from anions to cations, so they compare only between sites with like neighbours, and to about 0.03 electron. In our tests an imbalance of under 0.2 electron followed the gradient poorly."]}, "run_times": {"this_property": ["r²SCAN+rVV10 single point with electric field gradients (9 atoms, 5×5×5 k-mesh): 24 s on 4 vCPUs (Intel Xeon).", "r²SCAN+rVV10 single point (9 atoms, 5×5×5 k-mesh): 27 s on 4 vCPUs (Intel Xeon).", "Together these used 3.4 vCPU-minutes."]}}